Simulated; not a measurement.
{"formula": "FeCrO4F", "space_group": "C2/c", "property": "electric field gradients and quadrupole couplings", "method": {"name": "r²SCAN+U (U = 2.5 eV on Fe and 1 eV on Cr)", "program": "dft", "known_error": "In our tests on 74 crystals, none a known magnet or with a U, 83 quadrupole couplings lay typically 10% from the measured ones, but small ones can be far off, and in four salts with nearly degenerate d orbitals Fe's Mössbauer splittings were mostly 1.6 to 3 times too large."}, "notes": ["The gradients are for atoms at rest. Vzz is the tensor's principal value of largest size. A coupling is the size of eQVzz/h, for the isotope's tabulated quadrupole moment Q (Stone, IAEA, INDC(NDS)-0833, 2021). A site's number counts its element's sites in the structure's order.", "The gradients are those of the magnetic state, whose order, uneven filling of the orbitals or slight distortion can give a site a gradient or an asymmetry that the structure's symmetry forbids. Where it makes a site's atoms differ, the largest is given. An NQR line leaves out the hyperfine field of that order, which would split it.", "The remaining notes are on the crystal's structure and ground state.", "In our tests on oxides, the gap in r²SCAN with a U missed measured ones by 0.5 eV on average, and was about as often too wide as too narrow.", "r²SCAN+U can choose the wrong magnetic order, or give one to a crystal that really has none."], "structure": {"cell": {"a": 7.65, "b": 7.434, "c": 7.507, "beta": 119.99}, "sites": [["Fe", "4a", 0, 0, 0], ["Cr", "4e", 0, 0.3853, 0.25], ["O", "8f", 0.0124, 0.2562, 0.4327], ["O", "8f", 0.2019, 0.4875, 0.8434], ["F", "4e", 0, 0.9299, 0.25]], "relaxed_in": "r²SCAN+U (U = 2.5 eV on Fe and 1 eV on Cr)", "starting_structure": "a calculated one from the Open Quantum Materials Database"}, "values": {"sites": {"Fe": {"Vzz_1e21_V_per_m2": 1.8, "asymmetry": 0.57}, "Cr": {"Vzz_1e21_V_per_m2": -1.43, "asymmetry": 0.71, "isotope": "53Cr", "quadrupole_coupling_size_MHz": 5.2, "highest_NQR_line_MHz": 2.81}, "O1": {"Vzz_1e21_V_per_m2": 4.51, "asymmetry": 0.41, "Vzz_axis": "at 19° to its shortest bond (to Cr)", "isotope": "17O", "quadrupole_coupling_size_MHz": 2.79, "highest_NQR_line_MHz": 0.812}, "O2": {"Vzz_1e21_V_per_m2": 5.11, "asymmetry": 0.16, "Vzz_axis": "towards a neighbouring Cr", "isotope": "17O", "quadrupole_coupling_size_MHz": 3.17, "highest_NQR_line_MHz": 0.945}, "F": {"Vzz_1e21_V_per_m2": 11.6, "asymmetry": 0.19}}}, "ground_state": {"method": "r²SCAN+U", "program": "dft", "energy_above_hull_meV_per_atom": 0, "magnetic_order": "antiferromagnetic"}, "notes_on_the_results": {"notes": ["By Löwdin's projections, O1's p orbital along the axis of Vzz holds 1.53 electrons, and the two across it 1.63 each on average; O2's p orbital along the axis of Vzz holds 1.51 electrons, and the two across it 1.63 each on average. These counts move charge from anions to cations, so they compare only between sites with like neighbours, and to about 0.03 electron. In our tests an imbalance of under 0.2 electron followed the gradient poorly.", "The remaining notes are on the crystal's structure and ground state.", "The crystal's relaxation began in space group P-1 with 14 atoms in the primitive cell, and ended within 0.03 Å of the higher symmetry of space group C2/c."]}, "run_times": {"this_property": ["r²SCAN+U single point with electric field gradients (28 atoms, 120 k-points, spin-polarised): 41 s on 16 vCPUs (AMD EPYC).", "r²SCAN+U single point (28 atoms, 120 k-points, spin-polarised): 58 s on 16 vCPUs (AMD EPYC).", "Together these used 26 vCPU-minutes."]}}